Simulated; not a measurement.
{"reaction": "[SiCl2]2 → 2 SiCl2", "what": "Splitting the dimer of silicon dichloride, in the gas", "about": "Each species is calculated as one uncharged molecule in vacuum, in its lowest form found, whatever its form in a real solid, liquid or vapour. Molecules are chosen to fill series, and some have never been made.", "series": ["Splitting the dimer of MCl2, in the gas", "Splitting the dimer of SiZ2, in the gas"], "method": {"program": "The DFT code, in Gaussian basis sets, with all electrons and scalar relativity (X2C).", "structures": "Shapes, conformers and spins were searched with the learned potential OrbMol-v2. The lowest few of each spin were then relaxed in PBE0-D3(BJ), which also gave the harmonic vibrations. That used x2c-TZVPPall on C and H, and the energies' basis on other atoms.", "energies": "Single points on those structures, each with a search for lower electronic states, in x2c-TZVPPall (quadruple zeta from K on) with added diffuse functions, and with no counterpoise correction. Open shells are unrestricted, and so is a singlet where that lowers it. Each species has the spin that is lowest in ωB97M-V, which is the main method. ωB97M(2) is a double hybrid.", "CCSD(T)": "On restricted Hartree–Fock orbitals, in x2c-TZVPPall, plus MP2's change on going to x2c-QZVPPall with added diffuse functions. Hf to Hg instead have cc-pwCVTZ-PP and cc-pwCVQZ-PP, with core potentials. The valence is correlated, with any shells just under it, and the rest is frozen. It isn't extrapolated to a complete basis.", "thermal_terms": "An ideal gas at 1 bar, of rigid rotors with PBE0-D3(BJ)'s unscaled harmonic vibrations. The entropy of modes under about 100 cm⁻¹ is damped by Grimme's formula. Only one conformer counts, so entropies and free energies of floppy molecules are rough. All the methods share these terms, and the spin–orbit shift.", "charges_and_bond_orders": "Intrinsic charges and spin populations come from the DFT code's own form of intrinsic atomic orbitals, and bond orders are Wiberg–Mayer indices in similar orbitals.", "spin_orbit_coupling": "Only degenerate radicals' first-order lowering is counted, from their PBE0 orbitals, or for a free atom from the DFT code's built-in PBE atom."}, "check_against_measurements": "This reaction counts as unchecked, as the check had too few cases like it. On 20 measured enthalpies of splitting dimers (halides of Li, Na, K, Al, Ga, In, Sn and Fe, and Al2Me6), ωB97M-V is off by a mean of 5 kJ/mol (3.1%), and passes the marks that were set beforehand.", "check_of_the_search": "Of 139 random reactions that were searched again, with 2.5 times the effort and other random starts, 0 of 263 species and 2 of 32 saddles came out over 4 kJ/mol lower. The largest fall in a barrier was 41 kJ/mol (13%). The reaction enthalpies moved by a mean of 0.1 kJ/mol (0.04%). That leaves out 1 whose repeat hadn't ended.", "products_less_reactants": {"enthalpy_at_298_K_kJ_per_mol": {"ωB97M-V": 76.1, "PBE0-D3(BJ)": 105.0, "r²SCAN-D4": 103.2, "ωB97M(2)": 83.2, "CCSD(T)": 89.0}, "agreement": "The 5 values agree on its sign. They span 29 kJ/mol, or 38% of ωB97M-V's.", "its_parts_kJ_per_mol": {"ωB97M-V electronic energy": 82.7, "spin–orbit shift": 0.0, "PBE0-D3(BJ) zero-point energy": -5.8, "heating to 298 K": -0.7}, "PBE0-D3(BJ)_entropy_at_298_K_J_per_mol_K": 160, "ωB97M-V_Gibbs_energy_at_1_bar_kJ_per_mol": {"298 K": 29, "500 K": -6, "700 K": -40}, "D3(BJ)_dispersion's_part_of_PBE0's_value_kJ_per_mol": 14.9}, "ceilings_on_the_rate": {"method": "A rough ceiling, as no path was searched: the equilibrium constant, times the rate at which the two products would rejoin if every collision of hard spheres 5 Å across did so, and at most kT/h. A barrier to rejoining, a change of spin or the need to line up makes the real rate lower, perhaps by powers of ten. It's the forward rate alone, in the high-pressure limit, so a small molecule at a reactor's pressure can be far slower, and a surface far faster. The rates aren't checked against measurements, and an error of 10 kJ/mol changes one 8-fold at 300 °C. The methods share their entropies, whose error can be tenfold too, and isn't in the spread.", "200 °C": {"log10_of_the_rate_per_s": {"ωB97M-V": 9.6, "PBE0-D3(BJ)": 6.4, "r²SCAN-D4": 6.6, "ωB97M(2)": 8.8, "CCSD(T)": 8.2}, "spread_across_methods_in_powers_of_ten": 3.2, "in_ωB97M-V": {"set_by": "the products' parting", "ΔH_kJ_per_mol": 74, "log10_of_the_prefactor_of_exp(−ΔH/RT)_per_s": 17.7}}, "300 °C": {"log10_of_the_rate_per_s": {"ωB97M-V": 11.1, "PBE0-D3(BJ)": 8.5, "r²SCAN-D4": 8.6, "ωB97M(2)": 10.4, "CCSD(T)": 9.9}, "spread_across_methods_in_powers_of_ten": 2.6, "in_ωB97M-V": {"set_by": "the products' parting", "ΔH_kJ_per_mol": 72, "log10_of_the_prefactor_of_exp(−ΔH/RT)_per_s": 17.7}}, "400 °C": {"log10_of_the_rate_per_s": {"ωB97M-V": 12.1, "PBE0-D3(BJ)": 9.9, "r²SCAN-D4": 10.0, "ωB97M(2)": 11.6, "CCSD(T)": 11.1}, "spread_across_methods_in_powers_of_ten": 2.2, "in_ωB97M-V": {"set_by": "the products' parting", "ΔH_kJ_per_mol": 71, "log10_of_the_prefactor_of_exp(−ΔH/RT)_per_s": 17.6}}}, "species": [{"species": "[SiCl2]2", "name": "silicon dichloride dimer", "formula": "Cl4Si2", "spin": "singlet", "starts_relaxed": {"by the learned potential": 48, "by DFT, until clearly higher": 4}, "in_PBE0-D3(BJ)": {"bonds_to_the_centre": [{"ligand": "Cl", "count": 1, "distances_Å": {"Si–Cl": 2.06}, "bond_order": 0.86, "relaxed_force_constant_N_per_m": 235, "ligand's_intrinsic_charge_e": -0.31}, {"ligand": "Cl", "count": 1, "distances_Å": {"Si–Cl": 2.071}, "bond_order": 1.11, "relaxed_force_constant_N_per_m": 254, "ligand's_intrinsic_charge_e": -0.25}, {"ligand": "Cl", "count": 2, "distances_Å": {"Si–Cl": 2.042}, "bond_order": 0.9, "relaxed_force_constant_N_per_m": 275, "ligand's_intrinsic_charge_e": -0.29}], "distance_between_the_centres_Å": 2.413, "bond_order_between_the_centres": 0.89, "centre's_charge_e": {"intrinsic": 0.34, "Bader": 1.06}, "dipole_moment_D": 1.48, "highest_filled_level_eV": -7.07, "orbital_gap_eV": 3.42, "zero_point_energy_kJ_per_mol": 20.4, "entropy_at_298_K_J_per_mol_K": 405, "strongest_harmonic_infrared_bands_[cm⁻¹,km/mol]": [[350, 29], [523, 89], [537, 38], [570, 153], [592, 133]], "atoms_Å": "Si 0.000 0.000 0.000; Cl -0.182 -1.552 -3.095; Cl -1.496 -1.155 0.846; Si -1.011 0.102 -2.188; Cl -3.045 -0.023 -2.334; Cl -0.408 1.763 -3.228"}}, {"species": "SiCl2", "name": "silicon dichloride", "formula": "Cl2Si", "spin": "singlet", "spins_tried": ["singlet", "triplet"], "starts_relaxed": {"by the learned potential": 14, "by DFT, until clearly higher": 6}, "in_PBE0-D3(BJ)": {"bonds_to_the_centre": [{"ligand": "Cl", "count": 2, "distances_Å": {"Si–Cl": 2.078}, "bond_order": 1.06, "relaxed_force_constant_N_per_m": 239, "ligand's_intrinsic_charge_e": -0.29}], "angles_degrees": {"Cl–Si–Cl": [101]}, "centre's_charge_e": {"intrinsic": 0.58, "Bader": 1.5}, "dipole_moment_D": 0.9, "highest_filled_level_eV": -7.79, "orbital_gap_eV": 4.89, "zero_point_energy_kJ_per_mol": 7.3, "entropy_at_298_K_J_per_mol_K": 282, "strongest_harmonic_infrared_bands_[cm⁻¹,km/mol]": [[196, 2], [512, 273]], "atoms_Å": "Si 0.000 0.000 0.000; Cl -1.897 -0.780 0.335; Cl 0.814 -1.434 -1.265"}}], "notes_on_the_results": {"remarks": ["The dimer is held by a bond between its centres, with no bridge."]}, "run_times": ["search over shapes, conformers and spins, with the learned potential OrbMol-v2, 2 runs (3 to 6 atoms): 11 to 37 s each on 4 vCPUs (AMD EPYC).", "PBE0-D3(BJ) relaxations and vibrations, in the DFT code, 2 runs (3 to 6 atoms): 36 to 321 s each on 4 vCPUs (AMD EPYC).", "single points in four functionals, with PBE0's charges and bond orders, in the DFT code, 2 runs (3 to 6 atoms): 12 to 138 s each on 4 vCPUs (AMD EPYC).", "CCSD(T) in a triple-zeta basis, and MP2 in a quadruple-zeta one, in the DFT code (6 atoms): 49 s on 8 vCPUs (AMD EPYC).", "CCSD(T) in a triple-zeta basis, and MP2 in a quadruple-zeta one, in the DFT code (3 atoms): 5 s on 4 vCPUs (AMD EPYC)."]}